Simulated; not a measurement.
{"formula": "Cd3ZnTe4", "space_group": "I-42m", "property": "electronic permittivity and Born charges", "method": {"name": "HSE06 perturbation theory, with the ions held, on the structure from r²SCAN+rVV10", "program": "dft", "known_error": "In our tests of HSE06 on 19 crystals without moments, the electronic permittivity was typically 2% from the measured one, and at worst 35% too low."}, "notes": ["Those differ slightly, which adds to the error of any difference between the runs, and can by itself fail a check.", "The structure's stability wasn't tested in HSE06.", "The values leave out spin–orbit coupling.", "The remaining notes are on the crystal's structure and ground state.", "The gap in r²SCAN+rVV10 is typically 20 to 30% too narrow, by our tests.", "With spin–orbit coupling a gap in r²SCAN+rVV10 is usually too narrow, so it needn't be nearer the real one than the gap without."], "caution": "Some of these results are doubtful; see the notes after them.", "values": {"electronic_permittivity": null, "refractive_index": null, "principal_refractive_indices": null, "birefringence": null, "reflectance_below_the_gap": null, "electronic_polarisability_Å3_per_formula_unit": null, "electronic_permittivity_tensor": null, "born_charges_e": null}, "structure": {"cell": {"a": 6.409, "c": 12.79}, "sites": [["Cd", "2a", 0, 0, 0], ["Cd", "4d", 0, 0.5, 0.25], ["Zn", "2b", 0, 0, 0.5], ["Te", "8i", 0.2377, 0.2377, 0.3803]], "relaxed_in": "r²SCAN+rVV10", "starting_structure": "a calculated one from the Alexandria database"}, "ground_state": {"method": "r²SCAN+rVV10", "program": "dft", "energy_above_hull_meV_per_atom": 4, "magnetic_order": "none"}, "notes_on_the_results": {"notes": ["The numbers that follow are only as calculated, and are too unsure to count as results. The response to a field didn't converge with the k-points of our usual mesh, and a run on a finer one gave no result.", "Electronic permittivity ε∞, with the ions held: 6.81 in the plane of a and b and 6.78 along c, with a mean of 6.80. Well below the gap and above the vibrations, the mean gives a refractive index of 2.608, and the birefringence is 0.006, with the lower index for a field along c.", "Born charges in e, as means over directions: Cd1 +2.20, Cd2 +2.19, Zn +2.08, Te −2.17.", "Where the gap without exact exchange is narrow or closed, as it is here, HSE06's electronic permittivity can be far off."]}, "run_times": {"this_property": ["HSE06 single point (8 atoms, 32 k-points): 18 s on 16 vCPUs (AMD EPYC).", "HSE06 DFPT permittivity and Born charges with their ground state (8 atoms, 32 k-points): 8.9 min on 32 vCPUs (AMD EPYC).", "r²SCAN DFPT permittivity and Born charges with their ground state (8 atoms, 32 k-points): 3.0 min on 4 vCPUs (AMD EPYC).", "r²SCAN DFPT permittivity and Born charges with their ground state (8 atoms, 5×5×5 k-mesh, 7×7×7 k-mesh for the density and further k-points of its own for the field's response): 1.8 min on 4 vCPUs (AMD EPYC).", "HSE06 DFPT permittivity and Born charges with their ground state, unfinished (8 atoms, 147 k-points): 10 h on 32 vCPUs (AMD EPYC).", "Together these used 325 vCPU-hours."]}}